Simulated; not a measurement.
{"formula": "PdSbS", "space_group": "P2_13", "property": "band gap", "method": {"name": "HSE06, without phonons or spin–orbit coupling, but for the values that name the coupling", "program": "dft", "known_error": "In our tests HSE06 closed several narrow gaps, of up to 0.3 eV, and an optical one of 0.75 eV. A zero can also be false where the real crystal has a lower symmetry."}, "notes": ["The calculation keeps the crystal's symmetry, so it could miss a gap that needs orbitals or charges to order, or atoms to pair."], "structure": {"cell": {"a": 6.244}, "sites": [["Pd", "4a", 0.0084, 0.0084, 0.0084], ["Sb", "4a", 0.3811, 0.3811, 0.3811], ["S", "4a", 0.6114, 0.6114, 0.6114]], "relaxed_in": "r²SCAN", "starting_structure": "a calculated one from the Materials Project"}, "values": {"band_gap_eV": 0.0, "band_gap_with_spin_orbit_eV": 0.0}, "ground_state": {"method": "r²SCAN", "program": "dft", "energy_above_hull_meV_per_atom": 0, "band_gap_eV": 0.0, "band_gap_with_spin_orbit_eV": 0.0, "magnetic_order": "none"}, "notes_on_the_results": {"notes": ["When HSE06 is made self-consistent with spin–orbit coupling, there is still no gap."]}, "run_times": {"this_property": ["HSE06 single point with band energies (12 atoms, 54 k-points, bands at 3 k-points): 58 s on 16 vCPUs (AMD EPYC).", "HSE06 single point (12 atoms, 54 k-points): 25 s on 16 vCPUs (AMD EPYC).", "r²SCAN+SOC single point with band energies (12 atoms, 108 k-points, with a search for the band edges over many further k-points): 31 s on 16 vCPUs (AMD EPYC).", "HSE06+SOC single point with band energies (12 atoms, 54 k-points, bands at 1 k-point): 2.7 min on 32 vCPUs (AMD EPYC).", "Together these used 2.0 vCPU-hours."]}}